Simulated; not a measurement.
{"formula": "CdBeS2", "space_group": "I-42d", "property": "surface energy and band edges", "of": {"face": "(1 0 2)", "termination": "S, with Cd2Be2S2 at 0.24 Å beneath it as cut"}, "method": {"name": "r²SCAN on a slab, with HSE06 for the band edges that are marked so", "program": "dft", "known_error": "In our tests on ten faces, ionisation energies were on average 0.4 eV off in HSE06 and 0.8 in r²SCAN, and up to 1.1 and 1.7 too low (MgO), and seven faces' affinities 0.3 and 0.4 eV off on average, and up to 0.9 and 1.2; the surface energy is untested."}, "notes": ["The cut breaks 4.9 Be–S (2.13 Å) and 4.9 Cd–S (2.54 Å) bonds per nm², for the two new faces together.", "The slab is bare and stoichiometric. A learned potential (PET-OMat) chose its cut and starting positions, from which r²SCAN relaxed it, with its middle held. A reconstruction may have been missed.", "The remaining notes are on the crystal's structure and ground state.", "The gap in r²SCAN is typically 20 to 30% too narrow, by our tests."], "structure": {"cell": {"a": 5.47, "c": 10.183}, "sites": [["Cd", "4a", 0, 0, 0], ["Be", "4b", 0, 0, 0.5], ["S", "8d", 0.3137, 0.25, 0.125]], "relaxed_in": "r²SCAN", "starting_structure": "a calculated one from the Alexandria database", "slab": {"atoms": 72, "thickness_A": 16.8, "surface_cell": {"a": 5.47, "b": 14.95, "gamma": 90.0}}}, "values": {"surface_energy_J_per_m2": 0.53, "ionisation_energy_eV": 6.47, "electron_affinity_eV": 3.5, "ionisation_energy_hse06_eV": 6.83, "electron_affinity_hse06_eV": 3.31, "gap_at_face_eV": 2.97, "tensile_surface_stress_averaged_over_directions_N_per_m": 0.1, "outer_atoms_move_out_from_slab_middle_A": {"S": 0.08}}, "ground_state": {"method": "r²SCAN", "program": "dft", "energy_above_hull_meV_per_atom": 36, "magnetic_order": "none"}, "run_times": {"this_property": ["The learned potential PET-OMat, first guess at the structure, which DFT may not use (8 atoms): 9 s on 4 vCPUs (AMD EPYC).", "The learned potential PET-OMat, screening and relaxations of candidate slabs, 3 runs (at most 128 atoms): from 29 s (1 face) to 7.6 min (13 faces) on 16 vCPUs (AMD EPYC), summing to 9.3 min.", "r²SCAN relaxation in a fixed cell, 6 runs (cell with vacuum): from 11 s (24 atoms, 9 k-points, 4 steps) to 34 s (72 atoms, 6 k-points, 5 steps) on 16 vCPUs (AMD EPYC), summing to 2.0 min.", "r²SCAN single point, 5 runs (cell with vacuum): from 14 s (32 atoms, 16 k-points) to 29 s (72 atoms, 8 k-points) on 16 vCPUs (AMD EPYC), summing to 1.8 min.", "r²SCAN single point, 8 runs: from 8 s (8 atoms, 80 k-points) to 32 s (24 atoms, 16 k-points, cell with vacuum) on 4 vCPUs (AMD EPYC), summing to 2.8 min.", "r²SCAN single point with band energies, 3 runs (cell with vacuum): from 37 s (32 atoms, 16 k-points, bands at 38 k-points) to 90 s (72 atoms, 8 k-points, bands at 18 k-points) on 16 vCPUs (AMD EPYC), summing to 3.0 min.", "r²SCAN single point with band energies (8 atoms, 75 k-points, bands at 1 k-point): 6 s on 4 vCPUs (AMD EPYC).", "HSE06 single point (8 atoms, 75 k-points): 9 s on 16 vCPUs (AMD EPYC).", "HSE06 single point, 3 runs (cell with vacuum): from 20 s (24 atoms, 4 k-points) to 77 s (48 atoms, 3 k-points) on 16 vCPUs (AMD EPYC), summing to 2.1 min.", "Together these used 5.1 vCPU-hours.", "These runs were for 3 cuts of its faces together."]}}